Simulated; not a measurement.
{"step": "ScCpCl* → ScCl* + (Cp)*", "abbreviations": {"Cp": "cyclopentadienyl, C5H5"}, "face": "Al₃Sc(111)", "about": "Part of a network of reactions for the thermal atomic layer deposition of Al3Sc on itself. The slab was cut from the crystal at rev-vdW-DF2's lattice (a = 4.094 Å), and is 7.3 Å thick, with its lowest 50% of atoms held and Al and Sc outermost. In rev-vdW-DF2 it had the lowest surface energy of 9 endings of 5 low-index faces that aren't polar, each in its smallest cell, at chemical potentials midway between those of the film's equilibria with its two neighbouring solids. In rev-vdW-DF2's tests of this slab with Cl, CO and an adatom, a finer k-mesh than the energies' moved an energy of adsorption by up to 0.03 eV (2.3%), a wider cell (where the site was the same) by 0.04 eV (2.8%), and more held layers by 0.11 eV (7.6%), where the percentages are of those energies' mean size.", "method": "Plane-wave PAW DFT in our DFT code. rev-vdW-DF2 made the structures and vibrations, from starts that learned potentials proposed, and r²SCAN+rVV10, optB88-vdW and RPBE are single points on those structures. optB88-vdW is close kin to rev-vdW-DF2, so their agreement shows little, and RPBE has no dispersion, so it binds large fragments too weakly. A star marks what is adsorbed. Each fragment is alone in its cell on a clean face, where a film that grows is crowded and rough. Energies are electronic, with no zero-point energy unless they say so. The slab is Al48Sc16, with its lowest 32 atoms held, in a cell of 1.16 nm² by 25 Å, with a dipole correction. Its k-mesh is 2×2 shifted for structures and 3×3 shifted for energies, which are extrapolated from a Gaussian smearing of 0.2 eV. Each energy had a search for lower electronic states. rev-vdW-DF2's also tested for a magnet, and the other methods have spin only where it found one. Wavenumbers are with the slab held still, so by the reduced mass the stretch of a bond to one of its atoms is too low, by up to about half where that atom is much the lighter. Reactants and products are each at their lowest found, and apart, from runs that aren't among those timed here. Atoms count as bonded within 1.22 times the sum of their covalent radii plus 0.1 Å, and hollows of different stacking aren't told apart.", "search": "The learned potential PET-MAD began 32 scans, and refined the lowest, which it also tried at 24 other places. Another learned potential climbed from 32 copies of the lowest tops. DFT tried 4 of the lowest paths, and a lower one may exist. Moves between sites and conformers are taken to be faster than the step. One calculator jumped between all these structures, which is the likely cause of any warning on its trajectory's energy.", "known_errors": ["Against 15 barriers of small molecules on Ru, Rh, Ir and NiAl, derived from measurements (three are those of functionals that match molecular beams, one of them RPBE), the mean absolute error was 0.41 eV (46% of the mean size) in rev-vdW-DF2, 0.50 (55%) in r²SCAN+rVV10, 0.35 (39%) in optB88-vdW and 0.16 (18%) in RPBE. On average rev-vdW-DF2 put the 7 from the gas 0.56 eV (77%) too low, the 5 splittings on the surface 0.29 eV (31%) too low and the 3 recombinations 0.28 eV (22%) too high. In rev-vdW-DF2, 29 differences between them of over 0.2 eV (0.87 on average) were 58% off, and 86% had the right sign. So rev-vdW-DF2 missed our pass mark (0.2 eV and 25%, with differences under 50% off and 85% right in sign). RPBE met it. Trends between faces are barely tested. No measured case had a halogen, a precursor or a large ligand, or was on Mo or a silicide.", "In all 26 whole reactions that were checked against tabulated enthalpies (of metal halides, carbonyls and RuO₄), all four methods put the way from the gaseous precursor to the film too far uphill, by a mean 1.6 to 1.9 eV a molecule (47% to 57% of the mean size). Their spread doesn't show this error, and how it's shared among the steps is unknown.", "A random 162 steps were searched again on PET-MAD alone, about three times as hard and from another seed. In rev-vdW-DF2 its top was over 0.1 eV lower (about 14% of a typical barrier) in 24, and that much higher in 11. Only 10 of the lower ones were converged saddles that lead to the products, and those were at most 0.5 eV lower.", "As a test of the program alone, VASP made r²SCAN+rVV10 single points on the same structures for 1099 steps of smaller fragments without spin. Its barriers differed from our DFT code's by a mean 0.004 eV (0.6% of their mean size), and by at most 0.03."], "outcome": "The top is a saddle that was converged on DFT's forces, with a negative curvature along its mode. DFT relaxations from its two sides gave the structures before and after it. Those could stop at 0.05 eV/Å, so either may be a shelf and no true minimum. It's the highest point of a path of several stages, not all of which DFT followed.", "top_above_the_reactants_eV": {"rev-vdW-DF2": 1.63, "r²SCAN+rVV10": 1.92, "optB88-vdW": 1.67, "RPBE": 1.96, "range": "0.33 eV, 18% of their mean size (0.29 eV without RPBE)"}, "reaction_energy_eV": {"rev-vdW-DF2": 0.93, "r²SCAN+rVV10": 1.09, "optB88-vdW": 0.99, "RPBE": 1.27, "range": "0.34 eV, 32% of their mean size (0.16 eV without RPBE)", "signs": "agree"}, "rates": {"about": "By transition-state theory, at kT/h over the highest in free energy of the top and the two sides, with no tunnelling, diffusion or count of equivalent paths. Where two fragments meet, a constant is per site, and is to be multiplied by both coverages. The adsorbate's atoms vibrate harmonically on a rigid slab, with imaginary modes and those under 50 cm⁻¹ raised to that, which understates the entropy of what is loosely bound.", "°C": [200, 300, 400], "forward": {"rev-vdW-DF2_zero_point_change_to_the_top_eV": -0.03, "rev-vdW-DF2_prefactor_over_the_top_at_300_°C_per_s": "3.3e+12", "log10_rate_constant_per_s": {"rev-vdW-DF2": [-4.6, -1.6, 0.5], "r²SCAN+rVV10": [-7.7, -4.1, -1.6], "optB88-vdW": [-5.0, -1.9, 0.3], "RPBE": [-8.1, -4.4, -1.9], "range": [3.5, 2.8, 2.4], "range_without_RPBE": [3.1, 2.5, 2.1]}}, "backward": {"rev-vdW-DF2_zero_point_change_to_the_top_eV": -0.01, "rev-vdW-DF2_prefactor_over_the_top_at_300_°C_per_s": "5.7e+12", "log10_rate_constant_per_s": {"rev-vdW-DF2": [5.4, 6.7, 7.6], "r²SCAN+rVV10": [4.0, 5.5, 6.6], "optB88-vdW": [5.6, 6.9, 7.8], "RPBE": [5.6, 6.8, 7.7], "range": [1.6, 1.4, 1.2], "range_without_RPBE": [1.6, 1.4, 1.2]}}}, "in_rev-vdW-DF2": {"apart": {"ScCpCl*": "Sc to 3 Al and 1 Sc; Cl to 1 Sc", "ScCl*": "Sc to 3 Al and 1 Sc; Cl to 1 Sc", "(Cp)*": "C to 1 Sc (×5)"}, "along_the_path": {"before": {"eV_against_the_top_on_the_structures_mesh": -0.79, "parting_Sc1–C6_Å": 2.58, "bonded": "Sc to 3 Al and 2 Sc; C to 1 Sc (×5); Cl to 1 Sc"}, "top": {"eV_against_the_top_on_the_structures_mesh": 0.0, "parting_Sc1–C6_Å": 4.2, "bonded": "Sc to 3 Al and 2 Sc; C to 1 Sc (×5); Cl to 1 Sc"}, "after": {"eV_against_the_top_on_the_structures_mesh": -0.6, "parting_Sc1–C6_Å": 5.42, "bonded": "Sc to 3 Al and 1 Sc; C to 1 Sc (×5); Cl to 1 Sc"}}, "at_the_top": {"bonds_to_the_slab_Å": {"Sc1–Al(s)": [2.53, 3.41, 3.43], "Sc1–Sc(s)": [3.38, 3.68], "C2–Sc(s)": [2.56], "C4–Sc(s)": [2.56], "C6–Sc(s)": [2.54], "C8–Sc(s)": [2.52], "C10–Sc(s)": [2.55], "Cl12–Sc(s)": [2.76]}, "own_bonds_Å": {"C2–C4": 1.42, "C4–C6": 1.42, "C6–C8": 1.42, "C2–C10": 1.42, "C8–C10": 1.42, "Sc1–Cl12": 2.39}, "bader_charge_e": -0.21, "bader_charges_e": {"Sc1": 1.17, "C2": -0.18, "C4": -0.15, "C6": -0.15, "C8": -0.17, "C10": -0.16, "Cl12": -0.75}, "work_function_eV": {"clean": 4.43, "with_it": 3.88}, "d_band_centre_of_the_bonded_atoms_when_clean_eV": 1.95, "largest_move_of_a_slab_atom_Å": 0.54, "wavenumbers_cm-1": "67i 41 54 60 74 77 111 204 229 244 260 321 590 592 752 764 777 816 818 852 863 991 997 1043 1047 1109 1240 1340 1344 1410 1411 3097 3110 3121 3127 3134", "structure_Å": "Sc1 0.00 0.00 2.00; C2 -5.47 3.32 2.46; H3 -6.30 4.03 2.47; C4 -4.09 3.64 2.56; H5 -3.67 4.65 2.63; C6 -3.36 2.43 2.67; H7 -2.29 2.36 2.81; C8 -4.29 1.35 2.64; H9 -4.06 0.30 2.76; C10 -5.60 1.91 2.52; H11 -6.53 1.35 2.57; Cl12 1.22 1.93 2.71; Sc(s) 1.42 2.31 -0.02; Sc(s) -1.41 -2.60 -0.18; Al(s) -1.42 2.30 -0.07; Al(s) 0.01 -0.15 -0.53; Al(s) -2.80 -0.15 0.03; Sc(s) -4.38 2.40 0.34"}}, "run_times": ["a search for a fragment's poses with the learned potential PET-MAD (76 atoms): 448 s on 16 vCPUs (AMD EPYC).", "a search for a step's saddles with the learned potential PET-MAD (76 atoms): 2,647 s on 16 vCPUs (Intel Xeon).", "rev-vdW-DF2 search for a saddle and its ends in our DFT code, with the learned potential PET-MAD choosing the steps, 2 runs (76 atoms): 531 to 1,633 s each on 16 vCPUs (AMD EPYC, Intel Xeon).", "rev-vdW-DF2 relaxation of a slab in our DFT code (64 atoms): 17 s on 16 vCPUs (AMD EPYC).", "rev-vdW-DF2 single point on a slab in our DFT code, with a search for lower electronic states, 3 runs (64 to 76 atoms): 14 to 146 s each on 16 vCPUs (AMD EPYC).", "r²SCAN+rVV10 single point on a slab in our DFT code, with a search for lower electronic states, 2 runs (64 to 76 atoms): 59 to 83 s each on 16 vCPUs (AMD EPYC).", "optB88-vdW single point on a slab in our DFT code, with a search for lower electronic states, 2 runs (64 to 76 atoms): 23 to 35 s each on 16 vCPUs (AMD EPYC).", "RPBE single point on a slab in our DFT code, with a search for lower electronic states, 2 runs (64 to 76 atoms): 12 to 21 s each on 16 vCPUs (AMD EPYC).", "searches for saddles and their ends with a learned potential, and not DFT (76 atoms): 22 s on one shared H100.", "rev-vdW-DF2 force constants of an adsorbate by finite differences in our DFT code, 2 runs (76 atoms): 339 to 520 s each on 16 vCPUs (AMD EPYC)."]}